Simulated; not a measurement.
{"formula": "CaTa2O6", "space_group": "Fm-3m", "property": "Bader charges", "method": {"name": "r²SCAN, with Bader's analysis of the density", "program": "our DFT code", "known_error": "In our tests on over 100 crystals, our DFT code's and VASP's mean charges of an element differed by 0.01 e in the median, and by about 0.3 e at most, in perchlorates, where our DFT code's match a calculation with all the electrons."}, "notes": ["A Bader charge is not an oxidation state: in a salt it's usually smaller, and in an alloy it also counts how the atoms share the space.", "Our own script averages the atoms' charges, and gives any maximum of the density on a bond between two like atoms of a non-metal or metalloid to those atoms.", "The values leave out spin–orbit coupling.", "The remaining notes are on the crystal's structure and ground state.", "The gap in r²SCAN is typically 20 to 30% too narrow, by our tests.", "With spin–orbit coupling a gap in r²SCAN is usually too narrow, so it needn't be nearer the real one than the gap without."], "structure": {"cell": {"a": 7.864}, "sites": [["Ca", "4a", 0, 0, 0], ["Ta", "8c", 0.25, 0.25, 0.25], ["O", "24d", 0, 0.25, 0.25]], "relaxed_in": "r²SCAN", "starting_structure": "a calculated one from the Materials Project"}, "values": {"mean_charges_e": {"Ca": 1.67, "Ta": 3.07, "O": -1.3}, "mean_basin_volumes_Å3": {"Ca": 12.8, "Ta": 8.8, "O": 14.8}}, "ground_state": {"method": "r²SCAN", "program": "our DFT code", "energy_above_hull_meV_per_atom": 119, "magnetic_order": "none"}, "notes_on_the_results": {"notes": ["The basins leave out 2% of the cell, where the density is under 0.001 electrons per bohr³.", "The remaining notes are on the crystal's structure and ground state.", "The crystal lies 119 meV per atom above another structure of this formula, a measured one (COD 9012587) in space group Pnma."]}, "run_times": {"this_property": ["Our DFT code, r²SCAN single point with Bader charges (9 atoms, 7×7×7 k-mesh): 11 s on 4 vCPUs (Intel Xeon)."]}}